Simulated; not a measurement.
{"formula": "Sr3Nb2O8", "space_group": "R-3m", "property": "electronic permittivity and Born charges", "method": {"name": "HSE06 perturbation theory, with the ions held, on the structure from r²SCAN", "program": "dft", "known_error": "In our tests of HSE06 on 19 crystals without moments, the electronic permittivity was typically 2% from the measured one, and at worst 35% too low."}, "notes": ["The indices and the reflectance, at normal incidence, hold well below the gap and above the vibrations, and the polarisability is by Clausius and Mossotti's relation. A single permittivity is a mean over directions, and the single index and the reflectance follow from the mean electronic permittivity. The principal indices are listed lowest first, and the birefringence is their spread.", "Tensors have x along a and y in the plane of a and b, and a Born tensor is that of the atom at its site's listed position, with a row for each direction of the field. An element's sites are numbered in the structure's order.", "The remaining notes are on the crystal's structure and ground state.", "In a wide-gap oxide of Ti, V, Nb, Ta, Mo or W, the gap in r²SCAN is typically 0 to 15% below the measured edge of absorption, by our tests."], "caution": "Some of these results are doubtful; see the notes after them.", "structure": {"cell": {"a": 5.927, "c": 20.098}, "sites": [["Sr", "3a", 0, 0, 0], ["Sr", "6c", 0, 0, 0.1945], ["Nb", "6c", 0, 0, 0.404], ["O", "6c", 0, 0, 0.3131], ["O", "18h", 0.1629, 0.8371, 0.1008]], "relaxed_in": "r²SCAN", "starting_structure": "a calculated one from the Alexandria database"}, "values": {"electronic_permittivity": 3.3, "refractive_index": 1.82, "principal_refractive_indices": [1.806, 1.806, 1.84], "birefringence": 0.034, "reflectance_below_the_gap": 0.084, "electronic_polarisability_Å3_per_formula_unit": 21.1, "electronic_permittivity_tensor": [[3.26, 0, 0], [0, 3.26, 0], [0, 0, 3.39]], "born_charges_e": [{"site": "Sr1", "mean": 2.6, "tensor": [[2.71, 0, 0], [0, 2.71, 0], [0, 0, 2.37]]}, {"site": "Sr2", "mean": 2.83, "tensor": [[2.54, 0, 0], [0, 2.54, 0], [0, 0, 3.42]]}, {"site": "Nb", "mean": 3.97, "tensor": [[3.89, 0, 0], [0, 3.89, 0], [0, 0, 4.12]]}, {"site": "O1", "mean": -1.95, "tensor": [[-1.16, 0, 0], [0, -1.16, 0], [0, 0, -3.51]]}, {"site": "O2", "mean": -2.05, "tensor": [[-2.68, 0.81, 0.53], [0.81, -1.74, -0.31], [0.55, -0.32, -1.74]]}]}, "ground_state": {"method": "r²SCAN", "program": "dft", "energy_above_hull_meV_per_atom": 62, "magnetic_order": "none"}, "notes_on_the_results": {"notes": ["The structure's stability wasn't tested in HSE06. In r²SCAN a vibration at Γ is imaginary, at 103i cm⁻¹."]}, "run_times": {"this_property": ["HSE06 single point (13 atoms, 16 k-points): 10 s on 16 vCPUs (AMD EPYC).", "HSE06 DFPT permittivity and Born charges with their ground state (13 atoms, 16 k-points): 95 s on 16 vCPUs (AMD EPYC).", "Together these used 28 vCPU-minutes."]}}